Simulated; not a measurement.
{"formula": "AgZnPO4", "space_group": "P2_1/c", "property": "point defect", "of": {"defect": "Cl on O's site", "site": ["O", "4e", 0.0709, 0.1221, 0.1905]}, "method": {"name": "r²SCAN supercell at one k-point, searched from several starting structures in PBEsol, relaxed in VASP, given its energies by single points in our DFT code, corrected for its size, and set against HSE06's band edges", "program": "VASP 6.6.1 for the supercells' structures, with our DFT code for their energies, our DFT code for the band edges and the permittivity, and pydefect 0.10.1 for the correction", "known_error": "Twenty donors' levels were 0.15 eV from measured ones on average, but the seven deeper than 0.1 eV were 0.4 off and the worst 1.4; formation energies were 0.5 eV off for Schottky and Frenkel pairs, nearly all in halides, and a like calculation of neutral oxygen vacancies was 0.8 eV off. All those tests but the oxygen vacancies' had VASP's energies for the supercells, and not our DFT code's. The cells weren't relaxed again in our DFT code, which would usually change the energies only slightly. A capture's relaxation and emission peak are more sensitive to that."}, "notes": ["The remaining notes are on the crystal's structure and ground state.", "r²SCAN puts Cu's and Ag's filled d levels too high, so such a compound's gap is typically 0.8 to 1.5 eV too narrow, and can close."], "caution": "Some of these results are doubtful; see the notes after them.", "values": {"host_band_gap_eV": 3.59, "stable_charges": [1, -1], "transition_levels": [{"charges": "+1/-1", "above_valence_band_eV": 2.76, "below_conduction_band_eV": 0.84}], "formation_energy_with_fermi_level_at_valence_band_top_eV": {"+1": 0.64, "0": 3.76, "-1": 6.15}, "formation_energy_with_fermi_level_in_mid_gap_eV": 2.44, "growth_for_these_energies": {"favours_the_defect": "most", "chemical_potentials_from_elements_at_0_K_eV": {"Cl": -1.28, "O": -1.17}, "in_equilibrium_with": ["elemental Ag", "solid AgCl from the Materials Project", "solid Zn₂P₂O₇ from the Materials Project"]}, "capture_of_a_carrier": {"charge_before": -1, "captures": "hole", "zero_phonon_line_eV": 2.4, "relaxation_energy_eV": 0.83, "mean_phonon_energy_meV": 55, "huang_rhys_factor": null, "classical_barrier_to_nonradiative_capture_eV": 0.74, "emission_peak_if_radiative_eV": 1.57, "emission_width_at_300_K_eV": 0.57}}, "structure": {"cell": {"a": 5.119, "b": 10.447, "c": 8.871, "beta": 124.08}, "sites": [["Ag", "4e", 0.1705, 0.1058, 0.4843], ["Zn", "4e", 0.3429, 0.6579, 0.5262], ["P", "4e", 0.3853, 0.1059, 0.2066], ["O", "4e", 0.0709, 0.1221, 0.1905], ["O", "4e", 0.3509, 0.671, 0.1155], ["O", "4e", 0.351, 0.1645, 0.0377], ["O", "4e", 0.4771, 0.5371, 0.7237]], "relaxed_in": "r²SCAN", "starting_structure": "a measured one from the Crystallography Open Database"}, "ground_state": {"method": "r²SCAN", "program": "our DFT code", "energy_above_hull_meV_per_atom": 0, "magnetic_order": "none"}, "notes_on_the_results": {"notes": ["Charges from +1 to −1 were calculated, in a supercell of 112 atoms whose images lie 12.5 Å apart. There, at one mean-value k-point, away from Γ, VASP relaxed 13 defect structures with PBEsol, and then, with r²SCAN, the best at each charge that the defect held. A relaxation stops, often at its first step in the second functional, once it is predicted to gain under 4 meV more in the first or 8 meV in the second, and that gain is counted. One that runs out of steps may have up to 50 meV left. The size correction (after Kumagai and Oba) uses a static permittivity of 5.9 to 7.4 by axis. Of three sites it is on the one that is lowest at a charge of +1, by 0.01 and 0.02 eV in PBEsol. Its other charges were started only there, and on another site its levels may differ. Of the four sites that O has, only three were calculated.", "Aligned by the mean electrostatic potential, HSE06's valence-band top lies 0.90 eV below r²SCAN's, and its conduction-band bottom 0.47 eV above r²SCAN's, whose gap is 2.22 eV with the supercell's settings. Unless it is said below, a deep level stays put while those edges move, so its depth changes by that edge's shift.", "The formation energies and levels are from single points in our DFT code with r²SCAN, at the same k-point, on the structures that VASP relaxed: the perfect cell's and the defect's at charges of +1, 0 and −1. The elements' energies are our DFT code's too, as the chemical potentials are. The structures, the spins, the orbitals that decide which states count and the relaxation that follows a capture are VASP's. So are r²SCAN's own gap and band edges above, and the energy by which the perfect crystal traps a carrier, which therefore compares only roughly with the energies here.", "The level (+1/−1) takes more than one electron at once (negative U), and there the charge 0 lies 0.36 eV higher.", "At a charge of +1, it has 1 P at 2.11 Å, 1 Zn at 2.42 Å and 1 Ag at 2.83 Å, where O had 1 P at 1.54 Å, 1 Zn at 1.94 Å and 1 Ag at 2.37 Å, and lies 0.4 Å off the site, and one Ag atom has moved 0.8 Å away from the defect's site. At a charge of −1, it has 2 Zn at 2.31 to 2.73 Å and 1 Ag at 2.57 Å, where O had 1 P at 1.54 Å, 1 Zn at 1.94 Å and 1 Ag at 2.37 Å (of which 1 P is now 3.43 Å away), and lies 1.6 Å off the site, and one P atom has moved 1.0 Å away from the defect's site.", "At a charge of −1 the defect can capture a hole from the valence-band top, which frees 2.40 eV. The atoms then move, by 6.0 amu^½ Å in mass-weighted distance, and give 0.83 eV to phonons, so the emission peaks at 1.57 eV. Of that relaxation, 0.27 eV is the correction for the cell's size, mostly for the ions' polarisation beyond it. The motion and its forces are only those within the cell. By the forces that set off that motion, the phonons' mean energy is 55 meV, and so the Huang–Rhys factor is 15. That makes the band 0.50 eV wide at half its height in the cold, and 0.57 eV at 300 K. The two states' parabolas cross 0.74 eV up, which is the classical barrier to capture without light. Any error in HSE06's gap passes into these energies. This capture is at the level (0/−1), 2.40 eV above the valence-band top and 1.20 eV below the conduction-band bottom. That isn't among the levels above, since the state at a charge of 0 misses being stable by 0.36 eV where it comes nearest. In that state, with one unpaired electron and 71% of the atoms' spin on one Ag, one P and two O, it has 1 Zn at 2.24 Å and 1 Ag at 2.51 Å, where O had 1 P at 1.54 Å, 1 Zn at 1.94 Å and 1 Ag at 2.37 Å (of which 1 P is now 3.14 Å away), and lies 1.2 Å off the site, and one P atom has moved 1.0 Å away from the defect's site. Stiff modes rule the phonons' mean energy, and far softer ones the atoms' motion, so that Huang–Rhys factor can't be trusted. The hole is taken from its band's edge, though by this method it first traps itself in this crystal, by 0.69 eV, which would lower the zero-phonon line by as much. In our tests in GaN, this method's emission peaks were 0.15 to 0.9 eV too low.", "Cl₂ and O₂ are taken as no richer than at 1000 K and 1 bar, and all else is at 0 K. The supercell's shape and volume were held, and the strain around this Cl reaches its images, so the formation energies may be too high or too low.", "Only the nearest neighbours are listed, so longer bonds may be left out. HSE06 often makes so wide a gap too narrow, by a few tenths of an eV or, in the widest, by over 2 eV, so levels may lie further from one edge or both than is given, and one just inside the true gap may be missed. The edges' error also passes into the formation energies of charged states, and of those with a shallow or localised carrier.", "The remaining notes are on the crystal's structure and ground state.", "An estimate puts this formula's other structure higher. It rests on a stored DFT result in our DFT code's r²SCAN+rVV10, shifted by a fit to the scale of our DFT code's r²SCAN. Only the shift depends on a structure that a learned potential relaxed."]}, "run_times": {"this_property": ["Our DFT code, r²SCAN single point (28 atoms, 36 k-points): 16 s on 4 vCPUs (Intel Xeon Platinum 8488C).", "Our DFT code, HSE06 single point with band energies (28 atoms, 45 k-points, bands at 3 k-points): 7.2 min on 16 vCPUs (Intel Xeon).", "Our DFT code, r²SCAN single point with band energies (28 atoms, 72 k-points, bands at 4 k-points): 6 s on 16 vCPUs (AMD EPYC).", "Our DFT code, r²SCAN DFPT Γ-point phonons, permittivity and Born charges with their ground state (28 atoms, 54 k-points, further k-points of its own for the field's response): 3.5 min on 16 vCPUs (AMD EPYC).", "pydefect, finite-size charge corrections, 13 runs: 2 to 4 s each on 4 vCPUs, summing to 36 s.", "Our DFT code, r²SCAN single point, 4 runs (112 atoms, 1 k-point): from 56 s (charged cell) to 97 s (spin-polarised) on 4 vCPUs (Intel Xeon), summing to 5.4 min.", "Its runs, timed or not, include those on the perfect crystal, and any on an element, but not those behind its hull of competing phases."]}}